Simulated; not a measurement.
{"film": "amorphous In–Sn oxide (In:Sn = 5:1)", "defect": "one added H", "series": "Added H atoms in amorphous In–Sn oxide (In:Sn = 5:1), from site to site", "method": "Plane-wave PAW DFT in our DFT code, at the one k-point (¼, ¼, ¼) and at the film's own fixed lattice. r²SCAN found the structures, with the middle of a smooth cutoff at 330 eV in the searches and then at 540 eV. HSE06, DD-PBE0 and HISS are single points at those structures, at 510 eV. DD-PBE0 has 1/ε∞ = 0.242 of exact exchange, by the film's calculated ε∞, and HISS is a double range-separated hybrid. An even number of electrons was relaxed without spin, and then tested for a lower magnetic state in r²SCAN, but in the hybrids only at saddles with a narrow gap. \"HSE06, relaxed\" is no single point, but has each structure converged again in HSE06. At each charge DFT relaxed starting structures about the site, and for a full shell that stayed there a learned potential proposed more. The lowest form at the site was taken, which needn't be the lowest in the cell. Where hops were searched, it then settled, step by step, into any lower minimum that it reaches with its electrons kept, either over less than 0.2 eV or, if that minimum is no hop away, by a way no higher than its lowest hop. Values are for the settled form unless they say otherwise. H was searched throughout one sphere, of radius 3.5 Å about an O, so its forms lie at different places. At +1 it's a hydroxyl. At −1 it was searched as H⁻ on metal, and separately as a hydroxyl beside two electrons that metals trap within 4.2 Å of the H, and a level takes the lower of those in each method unless it says otherwise. That second search mostly began by drawing two metals together as the O between them made way, or by making room for a lone pair on any Sn, Sb or Ge. It had no learned potential, hops or settling, so how fast its form arises is unknown, and charge 0 wasn't started from it. A hop moves an O or H by over 1.5 Å to another site, or changes what an H is bonded to. It keeps any trapped electrons at every minimum and saddle on its way, and in r²SCAN has a barrier back of at least 0.15 eV. Its barrier is r²SCAN's highest saddle over the start, with no zero-point energy or correction for images. Where it has several, those within 0.1 eV of that one were tested too, and some lower ones, as where its prefactor is large. Its rate adds the waiting time over any of them that lengthens the wait by a quarter or more in some method. An untested one may still be the slowest. A rate is along that one way, and counts no time in any minimum but the start. A hop's end may fall further. A single hop may be undone, so these aren't the activation energies of diffusion. Climbing-image nudged elastic bands (NEBs) ran towards the likeliest neighbouring minima. A saddle was sought at each hump, and any that converged was relaxed down both sides, until saddles, or NEBs with no hump, joined the two ends, or a few rounds had run. The lowest hops found are given, with each sort of end in turn. Rates are from harmonic transition-state theory with quantum modes and no thermal expansion, times Skodje and Truhlar's tunnelling factor for a parabolic barrier. A prefactor is one saddle's rate divided by exp(−barrier/kT), so it includes the zero-point energy, which the barrier leaves out. Every method's rate has r²SCAN's prefactor, in which any other mode within 15 cm⁻¹ of zero counts as 15. The modes are the whole cell's, at the lower cutoff. Structures and charges are r²SCAN's. A metal counts as bonded to O and to H within 2.65 and 2.45 Å for In and 2.6 and 2.35 Å for Sn. A bond to O is broken or made if it passes that by 0.15 Å on both sides. Coordinates are in Å from the O, the vacant site, the H or the middle of two H.", "film's_making": "The film is modelled by 6 cubic and periodic cells of 155 atoms, with no surface and no hydrogen of their own. They're fully oxidised (In at +3, Sn at +4), so no cation dopes them, and they have no carriers. A learned potential cooled each from a melt, at 30 K/ps from 1,900 to 700 K, at no pressure. Its cations began mixed at random, and cells so small can't show whether they would separate. 3 more of this film's cells were dropped for beginning to crystallise. r²SCAN relaxed the cells to zero pressure, though a cube keeps a shear stress, mostly of 1 to 2 GPa, and aged them: it put a vacancy (neutral, and +2) or a proton at each O, or a hydride beside each metal atom, relaxed, undid that and relaxed again, and kept forms that were over 0.04 eV lower with no O–O or metal–metal bond. A wider search can still find lower ones. A sputtered or ALD film isn't made so, and its structure may differ.", "known_errors": "A random sample of defects was repeated, across some tens of amorphous oxides of In or Sn with various other cations. At the same structures, 55 r²SCAN barriers differed in VASP by 0.04 eV (root mean square; 5% of their mean). Against the RPA at the same structures, 227 barriers differed by 14% of their mean in r²SCAN, 8% in HSE06, 7% in DD-PBE0 and 18% in HISS (root mean squares). On average r²SCAN's were 7% lower, and HISS's 7% higher. The following tests are of the same methods in amorphous In–Ga–Zn oxides, and not in this film. At 34 sites r²SCAN's search was repeated with twice the effort and another seed. Of their 50 lowest barriers, 37 stayed within 0.05 eV. The rest moved by a median of 24%, and three several-fold, mostly as the defect began in another form. At the full cutoff and with opposite finite differences, 12 hops' r²SCAN prefactors moved by 0.08 of a decade (root mean square; 20%), but the harmonic approximation itself wasn't tested. Converged again in cells eight times as large, in r²SCAN at the lower cutoff, 61 barriers moved by 0.10 eV (root mean square; 12% of their mean), and most where the defect rearranges the film widely. Nine more had saddles whose filled level lay over r²SCAN's conduction edge or within 0.3 eV of it, and at least four of those ionised. Even with their electrons kept at the defect, the nine fell by 25% on average (17% in HSE06 at those structures), and two by over 75%. ", "lab_check": "Nothing that this method gives for defects in this film has been checked against measurements. Against six measured amorphous oxides with Sn or Mg, HSE06's gaps were on average 31% too narrow, and HISS's and DD-PBE0's 12 and 15% off (root mean squares). What follows is of the same method in oxides of In, Ga and Zn alone. We found no measurement of single hops in a film, or of H⁻'s, so only H⁺'s long-range diffusion was tested. For H⁺ in crystalline In₂O₃, HSE06's diffusivity at 450 °C was 6 times the measured one, within our bar of 30 times, but its activation energy was 44% (0.21 eV) too high, which misses our bar of 25%. In amorphous InGaZnO₄, HSE06's diffusivity (a geometric mean of eight cells) was off from four measured ones by a factor of 12 (from the logarithms' root mean square), within the bar of 30, being about 12 times too low at 100 °C and 19 times too high at 400. Its activation energy was 54% (0.44 eV) over the slope through those four, which misses the bar of 25%, and the other methods' were 46 to 68% over. The search was widened after the first comparison, in which HSE06 had a factor of 14 and 61%. The four are from one study, by way of a later paper's figure, of films rich in H whose ratio we took to be 1:1:1, and don't lie on one line: deuterium's slope up to 200 °C is 0.89 eV, and H's from 300 °C is 1.29. In crystalline ZnO, where we set no bar as measured slopes disagree, HSE06's diffusivity at 300 °C was about 85 times two measured ones, which traps may lower. Models of films' anneals and transistors' drift that were built on like calculations have missed their tests against measurements.", "cell": {"atoms": "In50 Sn10 O95", "side_Å": 12.63, "film's_density_g/cm³": 6.92}, "site": "cell 1, site 93, an O that was chosen at random, apart from its cell's others", "charges": [{"charge": "+1", "start": {"hydrogen_is": "a hydroxyl", "hydrogen": [{"nearest_O_Å": 0.996, "next_O_Å": 1.73, "between_those_O_Å": 2.68, "nearest_O's_metals": "In at 2.16 Å (5 O), In at 2.24 Å (5 O), In at 2.27 Å (6 O)", "Bader_charge_e": 0.61}]}, "search": "35 relaxations at neighbouring places, 47 NEBs and 59 saddles", "hops": [{"hop": "the proton moves to another O", "saddles_on_the_way": 4, "H_moves_Å": [2.52], "film's_change": {"furthest_move": "In by 1.25 Å", "move_over_0.5_Å": "2 In, 6 O and 1 Sn", "bonds_broken": "7 In–O and 1 Sn–O", "bonds_made": "6 In–O"}, "saddle": {"its_unstable_mode_moves_most": "H", "hydrogen": [{"nearest_O_Å": 1.182, "next_O_Å": 1.3, "between_those_O_Å": 2.4, "nearest_O's_metals": "In at 2.15 Å (5 O), Sn at 2.17 Å (6 O), In at 2.34 Å (6 O)", "Bader_charge_e": 0.59}], "atoms_within_3.5_Å_of_the_moving_H_xyz": "H 0.00 0.00 0.00; O 1.01 -0.55 0.28; O -0.68 0.75 -0.81; Sn 1.43 0.79 -1.38; O -1.22 1.02 1.87; O -1.26 -2.19 0.42; In -2.32 -0.83 -0.92; In 0.80 -2.63 -0.22; O 1.94 2.00 0.29; In -1.02 -1.13 2.44; In 0.63 2.03 2.04; O 1.22 -0.70 -2.61; In -2.04 2.39 0.08; In 2.30 -1.07 2.16", "imaginary_wavenumber_cm⁻¹": 1053}, "end": {"hydrogen_is": "a hydroxyl", "hydrogen": [{"nearest_O_Å": 0.985, "next_O_Å": 1.77, "between_those_O_Å": 2.67, "nearest_O's_metals": "Sn at 2.21 Å (6 O), In at 2.38 Å (6 O), In at 2.42 Å (6 O)", "Bader_charge_e": 0.59}]}, "end_over_the_start_eV": {"r²SCAN": 0.06, "HSE06": -0.1, "DD-PBE0": -0.09, "HISS": -0.27, "HSE06, relaxed": -0.09}, "barrier_eV": {"r²SCAN": 0.66, "HSE06": 0.52, "DD-PBE0": 0.54, "HISS": 0.43, "HSE06, relaxed": 0.53}, "barrier's_range_across_methods": {"eV": 0.23, "percent_of_their_mean": 43}, "zero-point_change_eV": -0.07, "other_saddles_that_slow_it": [{"over_r²SCAN's_highest_eV": {"r²SCAN": -0.21, "HSE06": -0.23, "DD-PBE0": -0.23, "HISS": -0.29}, "imaginary_wavenumber_cm⁻¹": 46, "zero-point_change_eV": 0.04, "prefactor_THz": {"100 °C": 0.41, "250 °C": 0.55, "400 °C": 0.64}}], "rates": {"100 °C": {"prefactor_THz": 30.0, "log10_of_the_rate_per_second": {"r²SCAN": 4.6, "HSE06": 6.4, "DD-PBE0": 6.2, "HISS": 7.7, "HSE06, relaxed": 6.3}, "range_in_decades": 3.1, "H's_rate_over_D's": 4.1}, "250 °C": {"prefactor_THz": 11.0, "log10_of_the_rate_per_second": {"r²SCAN": 6.6, "HSE06": 7.9, "DD-PBE0": 7.8, "HISS": 8.9, "HSE06, relaxed": 7.9}, "range_in_decades": 2.3, "H's_rate_over_D's": 2.5}, "400 °C": {"prefactor_THz": 6.6, "log10_of_the_rate_per_second": {"r²SCAN": 7.8, "HSE06": 8.8, "DD-PBE0": 8.7, "HISS": 9.6, "HSE06, relaxed": 8.8}, "range_in_decades": 1.8, "H's_rate_over_D's": 2.0}}, "notes": ["Its rates, and H's over D's (in r²SCAN), count the other saddle given too, while the barrier and the prefactor beside them are those of r²SCAN's highest alone. A height over it is from single points at both saddles, as the search left them, with spin tested only at a narrow gap. Relaxed HSE06 takes HSE06's."]}, {"hop": "the proton moves to another O", "saddles_on_the_way": 1, "H_moves_Å": [2.09], "film's_change": {"furthest_move": "In by 0.32 Å", "bonds_broken": "1 In–O"}, "saddle": {"its_unstable_mode_moves_most": "H", "hydrogen": [{"nearest_O_Å": 1.237, "next_O_Å": 1.25, "between_those_O_Å": 2.42, "nearest_O's_metals": "In at 2.14 Å (6 O), In at 2.16 Å (5 O), In at 2.27 Å (5 O)", "Bader_charge_e": 0.6}], "atoms_within_3.5_Å_of_the_moving_H_xyz": "H 0.00 0.00 0.00; O -0.93 0.81 0.02; O 0.51 -1.14 0.09; In -2.00 -1.03 0.14; In 2.04 0.77 -1.41; O 0.74 0.90 2.46; O 1.42 2.44 -0.28; O -1.50 -0.99 2.26; In 0.55 -1.22 2.58; O 0.84 -0.28 -2.78; In -1.02 1.82 2.05; Sn 2.10 -2.43 -0.25; In -1.82 2.42 -1.12; O 3.28 0.46 0.40; O -2.16 -1.53 -2.10; In 2.35 2.00 1.63", "imaginary_wavenumber_cm⁻¹": 1238}, "end": {"hydrogen_is": "a hydroxyl", "hydrogen": [{"nearest_O_Å": 0.975, "next_O_Å": 2.3, "between_those_O_Å": 3.17, "nearest_O's_metals": "Sn at 2.08 Å (6 O), In at 2.41 Å (6 O)", "Bader_charge_e": 0.57}]}, "end_over_the_start_eV": {"r²SCAN": 0.19, "HSE06": 0.18, "DD-PBE0": 0.18, "HISS": 0.18, "HSE06, relaxed": 0.19}, "barrier_eV": {"r²SCAN": 0.67, "HSE06": 0.74, "DD-PBE0": 0.73, "HISS": 0.85, "HSE06, relaxed": 0.73}, "barrier's_range_across_methods": {"eV": 0.19, "percent_of_their_mean": 25}, "zero-point_change_eV": -0.15, "rates": {"100 °C": {"prefactor_THz": 2300.0, "log10_of_the_rate_per_second": {"r²SCAN": 6.4, "HSE06": 5.4, "DD-PBE0": 5.5, "HISS": 3.8, "HSE06, relaxed": 5.5}, "range_in_decades": 2.5, "H's_rate_over_D's": 7.0}, "250 °C": {"prefactor_THz": 410.0, "log10_of_the_rate_per_second": {"r²SCAN": 8.2, "HSE06": 7.5, "DD-PBE0": 7.5, "HISS": 6.4, "HSE06, relaxed": 7.6}, "range_in_decades": 1.8, "H's_rate_over_D's": 3.4}, "400 °C": {"prefactor_THz": 190.0, "log10_of_the_rate_per_second": {"r²SCAN": 9.3, "HSE06": 8.8, "DD-PBE0": 8.8, "HISS": 7.9, "HSE06, relaxed": 8.8}, "range_in_decades": 1.4, "H's_rate_over_D's": 2.5}}}, {"hop": "the proton moves to another O", "saddles_on_the_way": 1, "H_moves_Å": [1.87], "film's_change": {"furthest_move": "In by 0.48 Å", "bonds_broken": "1 In–O", "bonds_made": "1 In–O"}, "saddle": {"its_unstable_mode_moves_most": "H", "hydrogen": [{"nearest_O_Å": 1.227, "next_O_Å": 1.26, "between_those_O_Å": 2.4, "nearest_O's_metals": "In at 2.13 Å (5 O), In at 2.16 Å (6 O), In at 2.26 Å (5 O)", "Bader_charge_e": 0.6}], "atoms_within_3.5_Å_of_the_moving_H_xyz": "H 0.00 0.00 0.00; O -1.02 0.16 -0.67; O 0.59 0.05 1.11; In -1.17 1.15 1.35; O 0.46 -2.29 -0.65; O 1.44 1.61 -1.11; In -1.78 -1.86 -0.65; In 0.55 -2.11 1.72; O -1.48 -1.80 1.50; In 2.36 1.24 0.79; In 2.00 -0.09 -2.19; In -1.90 1.66 -1.89; O 3.28 -0.37 -0.38", "imaginary_wavenumber_cm⁻¹": 1218}, "end": {"hydrogen_is": "a hydroxyl", "hydrogen": [{"nearest_O_Å": 0.986, "next_O_Å": 1.96, "between_those_O_Å": 2.89, "nearest_O's_metals": "In at 2.17 Å (5 O), In at 2.21 Å (6 O), In at 2.38 Å (5 O)", "Bader_charge_e": 0.59}]}, "end_over_the_start_eV": {"r²SCAN": 0.18, "HSE06": 0.17, "DD-PBE0": 0.17, "HISS": 0.16, "HSE06, relaxed": 0.16}, "barrier_eV": {"r²SCAN": 0.67, "HSE06": 0.68, "DD-PBE0": 0.68, "HISS": 0.73, "HSE06, relaxed": 0.68}, "barrier's_range_across_methods": {"eV": 0.07, "percent_of_their_mean": 10}, "zero-point_change_eV": -0.1, "rates": {"100 °C": {"prefactor_THz": 90.0, "log10_of_the_rate_per_second": {"r²SCAN": 4.9, "HSE06": 4.8, "DD-PBE0": 4.8, "HISS": 4.0, "HSE06, relaxed": 4.7}, "range_in_decades": 0.9, "H's_rate_over_D's": 6.0}, "250 °C": {"prefactor_THz": 21.0, "log10_of_the_rate_per_second": {"r²SCAN": 6.9, "HSE06": 6.8, "DD-PBE0": 6.8, "HISS": 6.2, "HSE06, relaxed": 6.7}, "range_in_decades": 0.6, "H's_rate_over_D's": 3.1}, "400 °C": {"prefactor_THz": 11.0, "log10_of_the_rate_per_second": {"r²SCAN": 8.0, "HSE06": 8.0, "DD-PBE0": 7.9, "HISS": 7.5, "HSE06, relaxed": 7.9}, "range_in_decades": 0.5, "H's_rate_over_D's": 2.4}}}], "notes": ["It also shifts to and from a neighbouring place, over less than 0.2 eV and with too low a barrier back to count as a hop."]}, {"charge": "−1", "start": {"hydrogen_is": "H on metal", "hydrogen": [{"nearest_O_Å": 2.321, "its_metals": "Sn at 1.76 Å (5 O), In at 2.23 Å (6 O)", "Bader_charge_e": -0.43}]}, "search": "22 relaxations at neighbouring places, 11 NEBs and 17 saddles", "ionising": "It can give electrons to the conduction band, as it becomes a hydroxyl. In r²SCAN the lowest such way found has its top 0.45 eV over the start. That is only an upper bound, and has no rate, since the band lies well over its true edge at this k-point.", "hops": [{"hop": "H moves among the metals", "saddles_on_the_way": 1, "H_moves_Å": [1.59], "film's_change": {"furthest_move": "O by 1.63 Å", "move_over_0.5_Å": "5 O", "bonds_broken": "1 In–O and 1 Sn–O", "bonds_made": "3 In–O and 2 Sn–O"}, "saddle": {"its_unstable_mode_moves_most": "H", "hydrogen": [{"nearest_O_Å": 2.242, "its_metals": "Sn at 1.75 Å (5 O), In at 2.25 Å (5 O)", "Bader_charge_e": -0.41}], "atoms_within_3.5_Å_of_the_moving_H_xyz": "H 0.00 0.00 0.00; Sn 1.44 0.91 0.38; O 0.06 -1.28 -1.84; In -1.75 -0.33 -1.38; O -0.15 2.25 0.77; O 1.92 -1.12 1.00; O -2.42 0.08 0.57; In 0.89 -2.31 -0.39; O -0.84 -2.57 0.89; O 2.21 1.40 -1.41; In -1.85 -1.15 2.14; O -0.40 -0.09 3.18; O 1.73 1.40 2.47; In -2.51 2.31 0.70", "imaginary_wavenumber_cm⁻¹": 85}, "end": {"hydrogen_is": "H on metal", "hydrogen": [{"nearest_O_Å": 2.425, "its_metals": "Sn at 1.86 Å (5 O), In at 1.99 Å (5 O)", "Bader_charge_e": -0.49}]}, "end_over_the_start_eV": {"r²SCAN": 0.03, "HSE06": 0.15, "DD-PBE0": 0.14, "HISS": 0.23, "HSE06, relaxed": 0.14}, "barrier_eV": {"r²SCAN": 0.41, "HSE06": 0.44, "DD-PBE0": 0.44, "HISS": 0.48}, "barrier's_range_across_methods": {"eV": 0.08, "percent_of_their_mean": 17}, "zero-point_change_eV": -0.03, "rates": {"100 °C": {"prefactor_THz": 13.0, "log10_of_the_rate_per_second": {"r²SCAN": 7.6, "HSE06": 7.2, "DD-PBE0": 7.2, "HISS": 6.6}, "range_in_decades": 1.0, "H's_rate_over_D's": 1.1}, "250 °C": {"prefactor_THz": 11.0, "log10_of_the_rate_per_second": {"r²SCAN": 9.1, "HSE06": 8.8, "DD-PBE0": 8.8, "HISS": 8.4}, "range_in_decades": 0.7, "H's_rate_over_D's": 1.1}, "400 °C": {"prefactor_THz": 11.0, "log10_of_the_rate_per_second": {"r²SCAN": 10.0, "HSE06": 9.7, "DD-PBE0": 9.8, "HISS": 9.4}, "range_in_decades": 0.6, "H's_rate_over_D's": 1.0}}, "notes": ["At the saddle, a run in relaxed HSE06 failed."]}]}], "note_on_the_runs": "A run of rough relaxations has up to four, with the time of all and the steps of the longest.", "run_times": ["rough r²SCAN relaxations of a search, in our DFT code, 16 runs (156 atoms): 126 to 1,311 s each on 4 vCPUs (AMD EPYC, Intel Xeon).", "rough r²SCAN bands, with their saddles and descents, in our DFT code, 58 runs (156 atoms): 231 to 7,841 s each on 4 vCPUs (AMD EPYC, Intel Xeon).", "r²SCAN saddle search and single point, in our DFT code, 5 runs (156 atoms): 241 to 784 s each on 8 vCPUs (Intel Xeon).", "single points in HSE06, DD-PBE0, HISS, with the search for lower states, in our DFT code, 3 runs (156 atoms): 1,155 to 1,171 s each on 16 vCPUs (AMD EPYC, Intel Xeon).", "HSE06 saddle search and single point, in our DFT code (156 atoms): 2,143 s on 16 vCPUs (Intel Xeon).", "r²SCAN relaxation and single point, in our DFT code, 4 runs (156 atoms): 249 to 536 s each on 8 vCPUs (Intel Xeon).", "HSE06 relaxation and single point, in our DFT code, 3 runs (156 atoms): 22 to 30 s each on one H100.", "the whole cell's rough r²SCAN force constants, by finite differences, in our DFT code, 8 runs (156 atoms): 153 to 197 s each on one H100.", "single points in HSE06, DD-PBE0, HISS, with the search for lower states, in our DFT code, 5 runs (156 atoms): 38 to 63 s each on one H100.", "HSE06 saddle search and single point, in our DFT code, 2 runs (156 atoms): 30 to 38 s each on one H100.", "HSE06 relaxation and single point, in our DFT code (156 atoms): 1,230 s on 16 vCPUs (Intel Xeon).", "single points in r²SCAN, HSE06, DD-PBE0, HISS, with the search for lower states, in our DFT code, 3 runs (156 atoms): 37 to 48 s each on one H100."]}